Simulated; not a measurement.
{"formula": "Ta3Nb2W", "space_group": "P2_1/m", "property": "orbital make-up of the electronic states", "method": {"name": "r²SCAN, with Löwdin's projections of the states", "program": "our DFT code", "known_error": "In our tests on 61 crystals, our DFT code and VASP agreed within 0.05 eV on a centre and 1 point on a share nine times in ten, but another choice of orbitals often changes a share by 10 to 60% of itself, and typically moves a centre by 0.1 eV, or by 0.3 for an early metal's d and 0.7 for a metal's p."}, "notes": ["Our DFT code projects the states on free atoms' orbitals, made orthogonal by Löwdin's method, and our own script averages over energy, so counts and shares are approximate.", "A shell's centre is the mean energy of the middle 80% of its filled states, over all its element's atoms, and its marks are the means around their 10% and 90% points. Its count includes its share of the bonds, so a formally empty shell has one too.", "Energies are from the Fermi level, and states are counted down to −17 eV. A shell may have gaps between its marks, so its centre is a mean and needn't be a level. Weight in a distant band can pull a mark far out, and the centre too.", "Densities of states are of both spins, and are converged to about 5%, except beside narrow peaks and in dips. Those at the Fermi level are averaged over about 0.1 eV, so beside a steep edge they take in its tail.", "The rest of the states lies in shells that aren't named, such as most elements' outer s, or in no orbital, as between the atoms. Most metals' empty p shells aren't projected on, so their neighbours' counts and shares take in part of that weight.", "These states are calculated without spin–orbit coupling, which would split Ta 5d and W 5d."], "structure": {"cell": {"a": 6.582, "b": 3.263, "c": 9.853, "beta": 90.79}, "sites": [["Ta", "2e", 0.1198, 0.25, 0.4126], ["Ta", "2e", 0.6256, 0.25, 0.7528], ["Ta", "2e", 0.6314, 0.25, 0.0854], ["Nb", "2e", 0.1177, 0.25, 0.0873], ["Nb", "2e", 0.628, 0.25, 0.4139], ["W", "2e", 0.1274, 0.25, 0.7479]], "relaxed_in": "r²SCAN", "starting_structure": "a calculated one from the Alexandria database"}, "values": {"filled_shells": {"Ta 5d": {"electrons_per_atom": 4.0, "centre_eV": -1.8, "lower_mark_eV": -3.8, "upper_mark_eV": -0.3}, "Nb 4d": {"electrons_per_atom": 4.3, "centre_eV": -1.8, "lower_mark_eV": -3.8, "upper_mark_eV": -0.4}, "W 5d": {"electrons_per_atom": 5.0, "centre_eV": -1.99, "lower_mark_eV": -3.8, "upper_mark_eV": -0.5}}, "states_at_the_fermi_level_per_eV_per_atom": 1.12, "mean_states_per_eV_per_atom_in_ranges_from_the_fermi_level": {"−1.5 to 0 eV": 1.36, "−0.3 to 0 eV": 1.3, "0 to 0.3 eV": 1.0, "0 to 1.5 eV": 0.54}, "shares_at_the_fermi_level_percent": {"Ta 5d": 45, "Nb 4d": 29, "W 5d": 11, "the rest": 15}, "states_at_the_fermi_level_per_eV_per_atom_of_its_element": {"Ta 5d": 1.01, "Nb 4d": 0.98, "W 5d": 0.73}}, "ground_state": {"method": "r²SCAN", "program": "our DFT code", "energy_above_hull_meV_per_atom": 23, "magnetic_order": "none"}, "notes_on_the_results": {"notes": ["Within 1.5 eV of the Fermi level the density of states, per eV and atom and averaged over about 0.1 eV, is highest (1.61) at −0.45 eV. It stays above half of that from −2.03 to +0.28 eV, which reaches beyond those 1.5 eV. Within 1.5 eV of the Fermi level it is lowest (0.33) at +1.00 eV.", "The remaining notes are on the crystal's structure and ground state.", "Another structure of this formula, one from Alexandria in space group Imma, lies 5 meV per atom below the crystal."]}, "run_times": {"this_property": ["Our DFT code, r²SCAN single point with density of states (12 atoms, 264 k-points, 1,400-point k-mesh for the density of states): 77 s on 16 vCPUs (Intel Xeon)."]}}